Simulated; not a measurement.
{"formula": "NiNb2O6", "space_group": "P321", "property": "electronic permittivity and Born charges", "method": {"name": "HSE06 perturbation theory, with the ions held, on the structure from r²SCAN+U (U = 2.4 eV on Ni), in its magnetic order and averaged over that order's domains", "program": "dft", "known_error": "In our tests of HSE06 on 15 magnetic insulators, beside four in which it gave no value or didn't finish, the electronic permittivity was typically 6% from the measured one, and no crystal's mean error was much over 10%, except in two compounds of Eu, whose values were 20 and 51% too high."}, "notes": ["The indices and the reflectance, at normal incidence, hold well below the gap and above the vibrations, and the polarisability is by Clausius and Mossotti's relation. A single permittivity is a mean over directions, and the single index and the reflectance follow from the mean electronic permittivity. The principal indices are listed lowest first, and the birefringence is their spread.", "Tensors have x along a and y in the plane of a and b, and a Born tensor is that of the atom at its site's listed position, with a row for each direction of the field. An element's sites are numbered in the structure's order.", "The structure's stability wasn't tested in HSE06.", "The remaining notes are on the crystal's structure and ground state.", "In our tests on oxides of divalent Mn or Ni, the gap in r²SCAN with a U was mostly too narrow, by up to 1.8 eV.", "r²SCAN+U can choose the wrong magnetic order, or give one to a crystal that really has none."], "structure": {"cell": {"a": 8.652, "c": 4.584}, "sites": [["Ni", "1a", 0, 0, 0], ["Ni", "2d", "1/3", "2/3", 0.4912], ["Nb", "3e", 0.6305, 0, 0], ["Nb", "3f", 0.2961, 0, 0.5], ["O", "6g", 0.1043, 0.5441, 0.7381], ["O", "6g", 0.1089, 0.881, 0.7632], ["O", "6g", 0.2115, 0.7794, 0.2563]], "relaxed_in": "r²SCAN+U (U = 2.4 eV on Ni)", "starting_structure": "a calculated one from the Alexandria database"}, "values": {"electronic_permittivity": 5.4, "refractive_index": 2.32, "principal_refractive_indices": [2.272, 2.272, 2.427], "birefringence": 0.155, "reflectance_below_the_gap": 0.159, "electronic_polarisability_Å3_per_formula_unit": 14.1, "electronic_permittivity_tensor": [[5.16, 0, 0], [0, 5.16, 0], [0, 0, 5.89]], "born_charges_e": [{"site": "Ni1", "mean": 2.19, "tensor": [[2.13, 0, 0], [0, 2.13, 0], [0, 0, 2.31]]}, {"site": "Ni2", "mean": 2.21, "tensor": [[2.29, 0.12, 0], [-0.12, 2.29, 0], [0, 0, 2.04]]}, {"site": "Nb1", "mean": 7.18, "tensor": [[6.51, 0, 0], [0, 6.66, 0.06], [0, -0.47, 8.38]]}, {"site": "Nb2", "mean": 7.19, "tensor": [[6.26, 0, 0], [0, 7.37, 0.53], [0, -0.47, 7.95]]}, {"site": "O1", "mean": -2.73, "tensor": [[-2.54, 0.64, 1.55], [0.65, -2.56, -1.08], [1.54, -1.42, -3.1]]}, {"site": "O2", "mean": -2.67, "tensor": [[-2.1, -0.67, 1.14], [-0.65, -2.78, 1.23], [1.27, 1.64, -3.13]]}, {"site": "O3", "mean": -2.89, "tensor": [[-2.18, -0.5, -0.85], [-0.46, -3.48, -1.69], [-1.01, -1.88, -3.0]]}]}, "ground_state": {"method": "r²SCAN+U", "program": "dft", "energy_above_hull_meV_per_atom": 17, "magnetic_order": "antiferromagnetic"}, "notes_on_the_results": {"notes": ["The remaining notes are on the crystal's structure and ground state.", "The crystal lies 17 meV per atom above another structure of this formula, a measured one (COD 2002316) in space group Pbcn."]}, "run_times": {"this_property": ["HSE06 single point (54 atoms, 9 k-points, spin-polarised): 1.9 min on 16 vCPUs (AMD EPYC).", "HSE06 DFPT permittivity and Born charges with their ground state (54 atoms, 9 k-points, further k-points of its own for the field's response, spin-polarised): 18 min on 32 vCPUs (Intel Xeon).", "Together these used 10 vCPU-hours."]}}